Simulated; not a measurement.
{"formula": "MgTiNiRh", "space_group": "F-43m", "property": "Bader charges", "method": {"name": "r²SCAN, with Bader's analysis of the density", "program": "our DFT code", "known_error": "In our tests on over 100 crystals, our DFT code's and VASP's mean charges of an element differed by 0.01 e in the median, and by about 0.3 e at most, in perchlorates, where our DFT code's match a calculation with all the electrons."}, "notes": ["A Bader charge is not an oxidation state: in a salt it's usually smaller, and in an alloy it also counts how the atoms share the space.", "Our own script averages the atoms' charges, and gives any maximum of the density on a bond between two like atoms of a non-metal or metalloid to those atoms.", "Electrons between the atoms, as in an electride, count as an atom's unless the density has a maximum there."], "caution": "The crystal's structure or ground state is in some doubt; see the notes after the results.", "structure": {"cell": {"a": 6.073}, "sites": [["Mg", "4a", 0, 0, 0], ["Ti", "4b", 0.5, 0.5, 0.5], ["Ni", "4c", 0.25, 0.25, 0.25], ["Rh", "4d", 0.75, 0.75, 0.75]], "relaxed_in": "r²SCAN", "starting_structure": "a calculated one from the Alexandria database"}, "values": {"mean_charges_e": {"Mg": 1.58, "Ti": 1.42, "Ni": -1.09, "Rh": -1.91}, "mean_basin_volumes_Å3": {"Mg": 5.0, "Ti": 9.9, "Ni": 17.5, "Rh": 23.6}}, "ground_state": {"method": "r²SCAN", "program": "our DFT code", "energy_above_hull_meV_per_atom": 76, "magnetic_order": "ferromagnetic"}, "notes_on_the_results": {"notes": ["The remaining notes are on the crystal's structure and ground state.", "DFT often gives a metal weak moments that the real one lacks, so this one's may not be real."]}, "run_times": {"this_property": ["Our DFT code, r²SCAN single point with Bader charges (4 atoms, 16×16×16 k-mesh, spin-polarised): 2.7 min on 4 vCPUs (AMD EPYC)."]}}